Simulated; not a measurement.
{"formula": "ZnTe", "space_group": "P6_422", "property": "dielectric response", "method": {"name": "r²SCAN perturbation theory for the field, and r²SCAN+rVV10 finite displacements for the vibrations, at 0 K", "program": "dft", "known_error": "In our tests against measurements, in r²SCAN, electronic permittivities of main-group and closed-shell compounds were typically 4% too high (65 crystals), and static ones under 20 were 4% off (85, mostly measured at room temperature)."}, "notes": ["In our tests on crystals that have gaps under 1.5 eV and no Pb or Bi, the electronic permittivity was up to 40% off.", "The indices and the reflectance, at normal incidence, hold well below the gap and above the vibrations, and the polarisability is by Clausius and Mossotti's relation. A single permittivity is a mean over directions, and the single index and the reflectance follow from the mean electronic permittivity. The principal indices are listed lowest first, and the birefringence is their spread.", "Tensors have x along a and y in the plane of a and b, and a Born tensor is that of the atom at its site's listed position, with a row for each direction of the field.", "The listed frequencies are harmonic, at Γ and transverse, with each degenerate set given once. Stability away from Γ wasn't calculated.", "The static permittivity is for a cell that keeps its shape, so it leaves out any part from a piezoelectric strain.", "The values leave out spin–orbit coupling.", "The remaining notes are on the crystal's structure and ground state.", "Without spin–orbit coupling, a narrow gap in r²SCAN+rVV10 of a compound of Sb, Te, Hg or Tl can be too wide as well as too narrow.", "With spin–orbit coupling a gap in r²SCAN+rVV10 is usually too narrow, so it needn't be nearer the real one than the gap without."], "caution": "Some of these results are doubtful; see the notes after them.", "values": {"static_permittivity": 16.2, "electronic_permittivity": 10.9, "ionic_permittivity": 5.34, "refractive_index": 3.3, "principal_refractive_indices": [3.164, 3.164, 3.544], "birefringence": 0.38, "reflectance_below_the_gap": 0.286, "electronic_polarisability_Å3_per_formula_unit": 9.33, "static_permittivity_tensor": [[15.3, 0, 0], [0, 15.3, 0], [0, 0, 18.1]], "electronic_permittivity_tensor": [[10.0, 0, 0], [0, 10.0, 0], [0, 0, 12.6]], "born_charges_e": [{"site": "Zn", "mean": 2.34, "tensor": [[1.58, 0, 0], [0, 2.9, 0], [0, 0, 2.54]]}, {"site": "Te", "mean": -2.34, "tensor": [[-1.65, 0, 0], [0, -2.83, 0], [0, 0, -2.54]]}], "infrared_active_frequencies_cm-1": [57, 138, 162, 178], "permittivity_that_each_adds": [0.79, 0.58, 1.84, 2.13], "other_optical_frequencies_cm-1": [51, 54, 103, 122, 187, 198], "highest_polar_longitudinal_frequency_cm-1": 206}, "measured": ["Measured on ZnTe (F-43m): electronic permittivity 7.28.", "Measured on ZnTe (F-43m): electronic permittivity 7.28 (300 K).", "Measured on ZnTe (F-43m): electronic permittivity 7.3 (optical dielectric constant).", "Measured on ZnTe (zinc blende, F-43m): highest zone-centre phonon 177 cm⁻¹ (single crystal, 300 K, off-resonance Raman).", "Measured on ZnTe (cubic, point group -43m, F-43m): refractive index 3.01 (single crystal, at 616 nm).", "Measured on ZnTe (F-43m): refractive index 2.79 (at 1064 nm).", "Measured on ZnTe (cubic, point group -43m, F-43m): refractive index 3.06 (single crystal, at 589 nm).", "Measured on ZnTe (cubic, F-43m): static permittivity 9.7 (298 K).", "Measured on ZnTe (zincblende, F-43m): static permittivity 10.1 (single crystal).", "Measured on ZnTe (zincblende, F-43m): static permittivity 10.4.", "Measured on ZnTe (ZnS structure, F-43m): zone-centre LO phonon 206 cm⁻¹ (infrared reflectivity oscillator fit).", "Measured on ZnTe (zincblende, F-43m): zone-centre LO phonon 208 cm⁻¹."], "structure": {"cell": {"a": 4.272, "c": 9.674}, "sites": [["Zn", "3c", 0.5, 0, 0], ["Te", "3d", 0.5, 0, 0.5]], "relaxed_in": "r²SCAN+rVV10", "starting_structure": "a calculated one from the Materials Project"}, "ground_state": {"method": "r²SCAN+rVV10", "program": "dft", "energy_above_hull_meV_per_atom": 141, "magnetic_order": "none"}, "notes_on_the_results": {"notes": ["The least direct gap is only 1.06 eV in r²SCAN, whose gaps are usually too narrow, so the electronic permittivity and the figures that follow from it may be too large. In our tests r²SCAN's ε∞ was 7% above measurement in GaAs, but 29% in Cu₂O, whose band edge has d states.", "Of the 5.34 that the ions add to the mean permittivity, 2.13 comes from the vibration at 178 cm⁻¹ (kinetic energy 77% Zn and 23% Te), 1.84 from that at 162 cm⁻¹ (66% Zn and 34% Te) and 0.79 from that at 57 cm⁻¹ (55% Zn and 45% Te). The polar vibrations' mean frequency, weighted by what each adds and taken over inverse squares, is 114 cm⁻¹.", "The lowest optical vibration's kinetic energy is 72% Zn and 28% Te, and the highest one's 56% Zn and 44% Te.", "The remaining notes are on the crystal's structure and ground state.", "The crystal's relaxation began in space group P3_121 with 6 atoms in the primitive cell, and ended within 0.03 Å of the higher symmetry of space group P6_422.", "The crystal lies 141 meV per atom above another structure of this formula, a measured one (COD 1540181) in space group F-43m."]}, "run_times": {"this_property": ["r²SCAN+rVV10 finite-difference Γ-point phonons with their ground state (6 atoms, 243 k-points): 31 s on 16 vCPUs (AMD EPYC).", "r²SCAN DFPT permittivity and Born charges with their ground state (6 atoms, 243 k-points, further k-points of its own for the field's response): 34 s on 16 vCPUs (AMD EPYC).", "Together these used 17 vCPU-minutes."]}}